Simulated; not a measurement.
{"formula": "BiVO4", "space_group": "Pbcn", "property": "Seebeck coefficient against doping and temperature", "of": {"carriers": "electrons"}, "method": {"name": "Boltzmann equation at a constant relaxation time, on r²SCAN's bands with spin–orbit coupling", "program": "The DFT code and BoltzTraP2 26.3.1", "known_error": "In our only tests with gaps over 1 eV in r²SCAN, on three oxides and TiCoSb, whose gaps reach 2.2 eV, it fell short of all 14 measured coefficients, typically by a third. Our checks add no k-points between the lines that a note describes, so a value can occasionally be off by several times what they show, above all where many bands cross near an edge, as in a supercell."}, "notes": ["Each mass is that of one parabolic band with as many electrons and the same conductivity or Seebeck coefficient.", "While one sign of carrier conducts, the coefficient depends on how the relaxation time changes with energy, and not on its length. The second set of values has scattering in proportion to the density of states, which in doped crystals missed measurements by more, nearly always falling short, and sometimes had the wrong sign.", "Doping only moves the Fermi level in the static crystal's bands, which is crude at 10²¹ per cm³. Phonon drag and polarons are left out, and whether the crystal can be so doped or so heated isn't calculated.", "The remaining notes are on the crystal's structure and ground state.", "A real form can lie above another if it is made at high pressure or temperature. DFT can also misrank two forms, as r²SCAN puts rutile above anatase, and hcp Co above bcc.", "With spin–orbit coupling a gap in r²SCAN is usually too narrow, so it needn't be nearer the real one than the gap without."], "caution": "Some of these results are doubtful; see the notes after them.", "structure": {"cell": {"a": 5.023, "b": 11.979, "c": 5.307}, "sites": [["Bi", "4c", 0, 0.1148, 0.25], ["V", "4c", 0, 0.3935, 0.25], ["O", "8d", 0.1467, 0.3076, 0.0436], ["O", "8d", 0.2442, 0.0343, 0.9154]], "relaxed_in": "r²SCAN", "starting_structure": "a measured one from the Crystallography Open Database"}, "values": {"net_doping_per_cm3": [1e+18, 1e+19, 1e+20, 1e+21], "seebeck_coefficient_microvolt_per_K": {"300 K": [-741, -542, -346, -156], "600 K": [-800, -602, -403, -204], "900 K": [-827, -628, -430, -230]}, "seebeck_coefficient_with_scattering_by_density_of_states_microvolt_per_K": {"300 K": [-692, -494, -301, -142], "600 K": [-784, -585, -388, -195], "900 K": [-816, -617, -419, -221]}, "seebeck_coefficient_by_axis_microvolt_per_K": {"a": {"300 K": [-731, -532, -336, -146], "600 K": [-791, -592, -394, -196], "900 K": [-820, -622, -423, -224]}, "b": {"300 K": [-692, -494, -302, -143], "600 K": [-786, -588, -390, -199], "900 K": [-827, -629, -431, -234]}, "c": {"300 K": [-764, -565, -368, -174], "600 K": [-815, -616, -418, -216], "900 K": [-836, -637, -439, -237]}}, "conductivity_over_relaxation_time_1e18_per_ohm_m_s": {"300 K": [0.011, 0.11, 1.1, 11], "600 K": [0.011, 0.11, 1.1, 11], "900 K": [0.0099, 0.099, 0.98, 9.6]}, "conductivity_over_relaxation_time_by_axis_1e18_per_ohm_m_s": {"a": {"300 K": [0.021, 0.21, 2.1, 20], "600 K": [0.019, 0.19, 1.9, 18], "900 K": [0.017, 0.17, 1.6, 16]}, "b": {"300 K": [0.001, 0.01, 0.098, 0.78], "600 K": [0.00077, 0.0077, 0.077, 0.72], "900 K": [0.00069, 0.0069, 0.069, 0.66]}, "c": {"300 K": [0.011, 0.11, 1.2, 13], "600 K": [0.013, 0.13, 1.3, 13], "900 K": [0.012, 0.12, 1.2, 12]}}, "fermi_level_above_the_conduction_band_bottom_eV": {"300 K": [-0.15, -0.09, -0.03, 0.04], "600 K": [-0.36, -0.24, -0.12, 0.01], "900 K": [-0.58, -0.41, -0.23, -0.03]}, "conductivity_mass_in_electron_masses": {"300 K": [2.5, 2.5, 2.5, 2.5], "600 K": [2.6, 2.6, 2.6, 2.7], "900 K": [2.9, 2.9, 2.9, 2.9]}, "seebeck_mass_in_electron_masses": {"300 K": [6.8, 6.8, 6.8, 6.5], "600 K": [5.4, 5.4, 5.3, 5.0], "900 K": [4.4, 4.4, 4.4, 4.1]}, "highest_power_factor_over_relaxation_time_1e10_W_per_m_K2_s": {"300 K": 28, "600 K": 44, "900 K": 51}, "doping_at_that_power_factor_per_cm3": {"300 K": 9e+20, "600 K": 1e+21, "900 K": 1e+21}, "seebeck_coefficient_at_that_power_factor_microvolt_per_K": {"300 K": -163, "600 K": -204, "900 K": -230}, "gap_of_these_bands_eV": 2.62}, "ground_state": {"method": "r²SCAN", "program": "dft", "energy_above_hull_meV_per_atom": 8, "magnetic_order": "none"}, "notes_on_the_results": {"notes": ["The bands have a gap of 2.62 eV, against a gap of 2.79 eV without spin–orbit coupling.", "Within 0.3 eV of their bottom, the conduction bands have minima at a point near k = (0.44, 0, 0) (one valley), at the zone-boundary point k = (0.5, 0, 0) (one valley, 0.02 eV higher), at a point near k = (0.17, 0, 0.43) (2 valleys, 0.05 eV higher), at the zone-boundary point k = (0.5, 0.5, 0) (one valley, 0.07 eV higher) and further off at other points. Here k is in the reciprocal axes of the conventional cell. Valleys with a barrier of under 15 meV between them count as one. Where two bands cross, the interpolation can make the crossing look like a valley.", "The sums count the calculated bands' states within 1.2 eV of the band edges, with BoltzTraP2's limit on the Fermi function's argument (fd._FD_XMAX) set to 60. For the second set, our script finds the mean squared velocity at each energy in bins of 0.005 meV, on up to eight randomly shifted k-meshes.", "BoltzTraP2 interpolated the bands from 403 k-points that symmetry leaves distinct, and misses further points near the edges by about 3 meV. The crystal's lattice planes lie up to 12.0 Å apart, so each k-point near a band edge was put on a line of 12 across the zone, at right angles to those planes. As a check, the sums were repeated with lines of half as many, and with a Fourier series that is smoother from one line to the next, each time with other random shifts. That changes the given tables of Seebeck coefficients and conductivities by 4% or less, with a coefficient's size taken as at least 86 μV/K and at most 500.", "The values without an axis are for grains of all orientations side by side. It can conduct under 5% as well along b as it does at best, so the coefficient there is of little use.", "The highest power factor is sought among the dopings of 10¹⁷ to 10²¹ per cm³ that give the coefficient the carriers' own sign, and leave the Fermi level within 0.5 eV of the gap. At 600 and 900 K it is still rising at one of those limits.", "The remaining notes are on the crystal's structure and ground state.", "The crystal lies 8 meV per atom above another structure of this formula, one from the Materials Project in space group I4_1/a.", "Without spin–orbit coupling, a wide gap in r²SCAN of an oxide of Bi is typically within about 10% of the measured edge of absorption."]}, "run_times": {"this_property": ["r²SCAN+SOC single point with band energies, 5 runs (24 atoms, 32 k-points): from 41 s (bands at 36 k-points) to 2.4 min (bands at 104 k-points) on 16 vCPUs, summing to 8.1 min.", "BoltzTraP2, band interpolation and Boltzmann transport, 3 runs (24 atoms, 22 bands): from 17 s (277 irreducible k-points) to 19 s (403 irreducible k-points) on 4 vCPUs (Intel Xeon), summing to 54 s.", "BoltzTraP2, band interpolation and search for valleys (24 atoms, 22 bands, 201 irreducible k-points): 3 s on 4 vCPUs (Intel Xeon).", "Together these used 2.2 vCPU-hours."]}}